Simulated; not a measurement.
{"property": "core-level binding energies and their shifts (XPS)", "surface": "amorphous SiO₂ with 4.1 F per nm²", "species": "pyridine (pyridine), adsorbed whole. Its N is bonded to 1 Si of the surface.", "structure_from": "r²SCAN+rVV10 in our DFT code relaxed it, after a search with a learned potential. It's the lowest structure found in which the adsorbate stays whole, and its reactions, which may lead lower, weren't searched for. In that functional it lies at -0.68 eV from the clean slab and the free adsorbate.", "series": ["Core levels after adsorption of aromatic rings on amorphous SiO₂ with 4.1 F per nm², changing the ring", "Core levels after adsorption of pyridine on fluorinated SiO₂, changing its form and face", "Core levels after adsorption of pyridine on amorphous SiO₂, changing how the surface is ended"], "slab": "The slab was cut from a glass that the learned potential PET-MAD-S 1.6 quenched from the melt, and that r²SCAN+rVV10 relaxed to zero stress. Its lower part is held, and the cut bonds there are capped with H or OH. That potential chose which silanols to condense, and annealed the top, and r²SCAN+rVV10 then chose among several forms. F took the place of every silanol's OH, and one Si bears two. Here its cell has 54 O, 29 Si, 11 H, 6 F, 5 C and N in all, on 1.45 nm², which makes 0.69 of the added species per nm². This is one patch of 1.5 nm² of one glass, whose sites differ from each other and from other patches'. It has strained small rings, and hollows about 5 Å deep. Its highest filled level lies at its back. The clean face is metastable, as a rearranged form of a slab of 95 atoms lies about 1.6 eV lower in r²SCAN+rVV10.", "definition": "A binding energy is the energy that takes one electron out of that atom's core shell, with the other electrons relaxed and the nuclei held, as in the main line of an X-ray photoelectron spectrum (XPS). It counts from the clean face's vacuum level, with the substrate's own lines held where they are on the clean face, as spectra are aligned in practice. A measured spectrum counts from the sample's Fermi level, and so lies several eV lower, so it's the distances between the lines here, the substrate's included, that compare with one. A shift is this line less the other, so that a positive one is a higher binding energy. Its initial-state part is the change in the depth of the shell's Kohn–Sham level without a hole, and its final-state part is the rest, which is negative where the hole is better screened. Satellites, multiplets and vibrations are left out.", "method": "Plane-wave PAW DFT in VASP 6.6.1, in r²SCAN, HSE06 and PBEsol, all on that one structure, with a cutoff of 450 eV, real-space projectors, Gaussian smearing of 0.05 eV, the Γ point, and the Coulomb kernel cut off across the vacuum. The PAW files are O, Si_GW, H, F, C and N_GW. Each energy is the difference of two self-consistent total energies, with and without the hole (ΔSCF). The hole is spherical and has no spin, and the rest of the core is frozen. The runs have no spin. The electron leaves the slab. Our own classical correction turns the thin slab, with a hole in every cell, into a thick solid with one hole. It treats the hole as a charge in a layered dielectric (after Komsa and Pasquarello, Phys. Rev. Lett. 110, 095505, 2013), whose permittivity is the slab's own answer to a field in r²SCAN. With a hole the bands' fillings are held, with few or no empty bands, so VASP's warnings of too few bands and of their order are expected. The energy is minimised until a step gains under 3 meV, or for at most 16 steps (twice, if those still gain over 30), in PBEsol from the ground state's orbitals, and then in each other functional from the last one's. That aims at the state which grows out of the ground state, though where the hole pulls an empty level down, electrons can drift into it. Charges are Bader's, from critic2, and count the hole's own. They're only a rough guide to a shift, since a hole makes its atom's basin swell, and the border between two atoms of one element moves easily. So a species' gain of Bader electrons overstates what the hole draws from the slab, most of all where its atom is bonded to the surface. A bond here is a distance within about 0.4 Å of the sum of two covalent radii.", "scale": "The calculation gives only differences, so each functional is made to match one measured line of each element, which no shift depends on: N 1s at 405.52 eV in NH3 gas (as given by Jana and Herbert, 2023); C 1s at 290.84 eV in CH4 gas (as given by Wang and Chong, 2025); Si 2p3/2 at 107.1 eV in SiH4 gas (our estimate from the 107.3 eV that Ozaki et al., 2016 give for Si 2p, which we take for the doublet's centre); O 1s at 539.9 eV in H2O gas (as given by Ozaki et al., 2016).", "known_errors": "Our lab check was on OH, water and small molecules on oxides, half of them on TiO₂. r²SCAN missed 14 measured shifts between two lines of one element in one sample by 0.30 eV on average, or 11% of their mean size (HSE06 by 0.31 eV and PBEsol by 0.29 eV), and by 1.1 at most, and had the right sign in 14 of the 14 of 0.2 eV or more. It missed 4 distances between lines of unlike elements by 0.34 eV on average, or 0.16% (HSE06 by 0.26 eV and PBEsol by 0.53 eV), and by 0.5 at most. That met our own marks. It had no case like this one, with such a species on this sort of substrate, so these values' errors may be larger. On the molecules by which we chose the PAW files, r²SCAN's shifts differed on average from those of all-electron PySCF, whose whole core relaxes, by 0.04 eV for N (1%; 8 molecules; 0.02 eV in the final-state part alone), 0.05 eV for C (1%; 10 molecules; 0.03 eV in the final-state part alone), 0.18 eV for Si (7%; 6 molecules; 0.11 eV in the final-state part alone) and 0.03 eV for O (2%; 8 molecules; 0.05 eV in the final-state part alone). In tests on a few insulators and semiconductors, a line moved by 0.03 eV on average and 0.16 at most with the holes twice as far apart, at the same coverage (21 holes, in PBEsol); by 0.03 eV on average and 0.10 at most with a thicker slab (9 holes, in PBEsol); by 0.01 eV on average and 0.08 at most with a finer k-mesh (15 holes, in PBEsol); by 0.03 eV on average and 0.13 at most with a cutoff of 600 eV and exact projectors (9 holes, in r²SCAN). Between our thin slabs of one compound, the distance of the substrate's own lines from each other varies by up to about 0.4 eV (0.7 in SrTiO₃). No shift of a surface species from a free molecule was checked against measurements, and such a one also has the error of the face's vacuum level. The lines are for this coverage, and include the field of the species in the other cells. In three PBEsol tests outside metals, a quarter of the coverage moved a line by 0.14 to 0.37 eV, or 14 to 27% of the species' change to the vacuum level. A line also depends on its structure: bonds 0.02 Å shorter moved one molecule's Hf 4f by 0.22 eV.", "substrate": {"about": "Its own lines are of a hole on one atom near the clean slab's middle, which is only 5 Å under its outermost atoms, moved by their initial-state shifts to the mean of that element's atoms there.", "binding_energy_eV": {"Si 2p3/2": {"r²SCAN": 109.51, "HSE06": 109.57, "PBEsol": 109.25}, "O 1s": {"r²SCAN": 538.8, "HSE06": 538.8, "PBEsol": 538.77}}, "standard_deviation_of_those_atoms'_levels_in_r²SCAN_eV": {"Si": 0.17, "O": 0.17}, "electronic_permittivity_in_the_slab's_middle_in_r²SCAN": 2.3, "change_of_the_vacuum_level_from_the_clean_face's_in_r²SCAN_eV": -1.18}, "lines": [{"line": "N 1s", "atom": "N1", "which_is": "N in pyridine, bonded to 2 C, and to Si of the surface", "atoms_like_it_with_itself": 1, "bond_lengths_ang": {"C": [1.34, 1.34], "surface Si": [2.09]}, "height_over_the_clean_face's_outermost_heavy_atom_ang": 0.2, "binding_energy_eV": {"r²SCAN": 406.2, "HSE06": 406.27, "PBEsol": 406.27}, "shifts": [{"from": "free pyridine's N bonded to 2 C", "eV": {"r²SCAN": 1.62, "HSE06": 1.65, "PBEsol": 1.59}, "initial-state_part_in_r²SCAN_eV": 2.59, "final-state_part_in_r²SCAN_eV": -0.97}], "in_r²SCAN": {"bader_charge_without_and_with_the_hole_e": [-1.39, -1.23], "species'_gain_of_bader_electrons_with_the_hole": 0.12, "correction_for_the_hole's_images_already_included_eV": 2.46}}, {"line": "C 1s", "atom": "C2", "which_is": "C in pyridine, bonded to H, N and C", "atoms_like_it_with_itself": 2, "bond_lengths_ang": {"H": [1.08], "N": [1.34], "C": [1.38]}, "height_over_the_clean_face's_outermost_heavy_atom_ang": 0.2, "binding_energy_eV": {"r²SCAN": 292.22, "HSE06": 292.31, "PBEsol": 292.21}, "shifts": [{"from": "free pyridine's C bonded to H, N and C", "eV": {"r²SCAN": 0.88, "HSE06": 0.92, "PBEsol": 0.81}, "initial-state_part_in_r²SCAN_eV": 1.73, "final-state_part_in_r²SCAN_eV": -0.85}], "in_r²SCAN": {"bader_charge_without_and_with_the_hole_e": [0.56, -0.68], "species'_gain_of_bader_electrons_with_the_hole": 0.1, "range_of_the_like_atoms'_initial-state_shifts_from_this_one_eV": [0.0, 0.09], "correction_for_the_hole's_images_already_included_eV": 2.47}}, {"line": "C 1s", "atom": "C3", "which_is": "C in pyridine, bonded to H and 2 C", "atoms_like_it_with_itself": 3, "bond_lengths_ang": {"H": [1.08], "C": [1.38, 1.39]}, "height_over_the_clean_face's_outermost_heavy_atom_ang": 2.5, "binding_energy_eV": {"r²SCAN": 291.64, "HSE06": 291.69, "PBEsol": 291.68}, "shifts": [{"from": "free pyridine's C bonded to H and 2 C (the one at 290.70 eV in r²SCAN, 1.39 and 1.39 Å from its heavy neighbours)", "eV": {"r²SCAN": 0.93, "HSE06": 0.95, "PBEsol": 0.87}, "initial-state_part_in_r²SCAN_eV": 1.61, "final-state_part_in_r²SCAN_eV": -0.68}], "in_r²SCAN": {"bader_charge_without_and_with_the_hole_e": [0.03, -1.24], "species'_gain_of_bader_electrons_with_the_hole": 0.09, "range_of_the_like_atoms'_initial-state_shifts_from_this_one_eV": [-0.08, 0.27], "correction_for_the_hole's_images_already_included_eV": 2.54}}, {"line": "Si 2p3/2", "atom": "Si4", "which_is": "surface Si bonded to F and 3 O, and to N of the species", "atoms_like_it_with_itself": 1, "bond_lengths_ang": {"F": [1.6], "O": [1.66, 1.67, 1.67], "species N": [2.09]}, "height_over_the_clean_face's_outermost_heavy_atom_ang": -1.4, "binding_energy_eV": {"r²SCAN": 109.47, "HSE06": 109.55, "PBEsol": 109.17}, "shifts": [{"from": "the substrate's own line", "eV": {"r²SCAN": -0.04, "HSE06": -0.02, "PBEsol": -0.08}, "initial-state_part_in_r²SCAN_eV": 0.08, "final-state_part_in_r²SCAN_eV": -0.12}], "in_r²SCAN": {"bader_charge_without_and_with_the_hole_e": [3.25, 3.43], "correction_for_the_hole's_images_already_included_eV": 2.27}}], "agreement_of_the_functionals": {"shifts_whose_sign_they_agree_on": 3, "shifts_whose_sign_they_disagree_on": 0, "other_shifts_within_0.1_eV_of_zero_in_one_or_more": 1, "their_mean_span": "0.08 eV, or 9% of the shifts' mean size"}, "clean_face's_top_atoms'_binding_energies_in_r²SCAN_eV": ["Si bonded to F and 3 O, 1.6 Å deep: 109.78", "Si bonded to 2 F and 2 O, 1.5 Å deep: 110.30", "Si bonded to 4 O, 2.1 Å deep: 109.64"], "structure": {"about": "In Å, with z along the outward normal. The atoms with lines are numbered, and the rest of the species and the slab's nearest atoms follow.", "cell_ang": [[12.048, 0.0, 0.0], [-0.184, 12.041, 0.0], [0.0, 0.0, 24.0]], "atoms": ["N1 0.00 0.00 0.00", "C2 -0.05 -1.34 -0.03", "C3 -0.64 -0.05 2.30", "Si4 0.50 1.23 -1.62", "C -0.69 -1.44 2.27", "C -0.39 -2.09 1.08", "C -0.29 0.63 1.15", "H -0.97 -2.00 3.15", "H -0.42 -3.17 1.00", "H 0.18 -1.80 -0.98", "H -0.23 1.71 1.13", "H -0.86 0.50 3.20", "F 1.63 1.76 -0.62", "O -1.01 1.86 -1.37", "O 0.87 2.28 -2.86", "O 0.87 -0.20 -2.39", "F -2.45 -0.84 -1.44", "O 0.13 -4.66 -1.36", "O 2.52 -3.55 -0.93", "Si 1.88 -0.78 -3.51", "Si 0.69 2.88 -4.30", "Si -2.41 2.63 -1.49", "O 2.79 -2.04 -3.01", "F -2.60 3.58 -0.26", "O 2.81 0.43 -3.97", "F -2.21 -5.53 -0.74", "O -1.85 1.51 -4.19", "Si 1.73 -4.89 -1.42"]}, "run_times": ["the ground state of a slab in VASP, in PBEsol and then r²SCAN and then HSE06, with its answer to a field (106 atoms): 811 s on 16 vCPUs (Intel Xeon).", "a core hole of a slab in VASP, in PBEsol and then r²SCAN and then HSE06, 4 runs (106 atoms): 454 to 811 s each on 16 vCPUs (AMD EPYC, Intel Xeon)."]}